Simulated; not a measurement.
{"formula": "HfMnRh2", "space_group": "P4/mmm", "property": "magnetic ground state among collinear orders", "method": {"name": "r²SCAN", "program": "dft", "known_error": "On metals of V to Ni other than oxides and halides in our tests, it told rightly whether a magnet has a net moment or is an antiferromagnet in 82 of 96, made strong magnets' net moments 14% too large on average, and gave moments to 13 of 22 that have no magnetic order. Its competing phases and elements may have used any of our builds. Put on one zero, their energies agreed within 0.13 meV per atom in nine of ten, but about one magnetic run in fifty ended in another state."}, "notes": ["The moments are spins alone, and a site's is that within a sphere whose radius is about 0.4 of its atom's shortest bond.", "The values with spin–orbit coupling rest on a further run, with no atom moved and the spins started along c. All the others leave it out.", "Plain r²SCAN's moments in the antiferromagnetic metals that we tested were about right where the measured ones are large, but 1 to 2 μB too high where those are about 2 μB or less. Plain r²SCAN also gives moments, small or large, to many metals that have no magnetic order."], "caution": "Some of these results are doubtful; see the notes after them.", "values": {"magnetic_order": "antiferromagnetic", "kind_of_order_is_decided_in_this_method": true, "net_moment_μB_per_formula_unit": 0.0, "site_moments_μB": {"Mn": [4.14, -4.14], "Rh": [0.44, -0.44]}, "with_spin_orbit": {"sizes_of_spin_moments_μB": {"Mn": 4.14, "Rh": 0.42}}, "without_it_on_the_same_k_points": {"sizes_of_spin_moments_μB": {"Mn": 4.14, "Rh": 0.42}}, "list_of_orders": [{"order": "the ground state's order (spins opposed in none of the Mn–Mn pairs at 3.21 Å and all at 6.12 Å)", "energy_meV_per_magnetic_atom": -10.6}, {"order": "spins opposed in none of the Mn–Mn pairs at 3.21 Å and half at 6.12 Å", "energy_meV_per_magnetic_atom": -6.7}, {"order": "parallel spins", "energy_meV_per_magnetic_atom": 0}, {"order": "spins opposed in half of the Mn–Mn pairs at 3.21 Å and all at 6.12 Å", "energy_meV_per_magnetic_atom": 60}, {"order": "spins opposed in all of the Mn–Mn pairs at 3.21 Å and all at 6.12 Å", "energy_meV_per_magnetic_atom": 90}]}, "structure": {"cell": {"a": 3.21, "c": 6.12}, "sites": [["Hf", "1a", 0, 0, 0], ["Mn", "1b", 0, 0, 0.5], ["Rh", "2h", 0.5, 0.5, 0.2529]], "relaxed_in": "r²SCAN", "starting_structure": "a calculated one from the Open Quantum Materials Database"}, "ground_state": {"method": "r²SCAN", "program": "dft", "energy_above_hull_meV_per_atom": 33}, "notes_on_the_results": {"notes": ["By their coarse meshes of k-points, the list's energies can be several meV off.", "The crystal lies 33 meV per atom above another structure of this formula, one from OQMD in space group P4/mmm too but with its atoms arranged differently.", "Spins are parallel out to 4.54 Å, and opposed in all of the Mn–Mn pairs at 6.12 Å and in none at 6.42 Å. The spins form alternating (001) layers, 6.1 Å apart.", "This is the lowest state found from eight collinear starts. The list's distances and energies, per Mn, are from rougher runs with fewer k-points, on the structure relaxed from parallel spins. With the full k-points, and relaxed only where that promised a gain, this state lies 8.9 meV per Mn below parallel spins. Relaxing this order promised next to no gain, so its structure is the one to which the parallel start relaxed. The list leaves out further states, from +70 up."]}}